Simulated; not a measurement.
{"formula": "Bi2S3", "space_group": "R-3m", "property": "spin–orbit splittings at the band edges", "method": {"name": "r²SCAN with spin–orbit coupling", "program": "dft", "known_error": "In our tests on 11 semiconductors with no atom heavier than tellurium, r²SCAN's split-off energies were typically 5% under the measured ones (in Carrier and Wei, arXiv:cond-mat/0403409), while its gaps are usually too narrow, and its spin splittings have had only one test against measurement (Sakano et al., arXiv:1205.3005)."}, "notes": ["The bands, and so the gap, were made self-consistent with spin–orbit coupling, with no atom moved.", "The crystal has an inversion, which with time reversal keeps every level twofold, so no band's spins are split.", "The remaining notes are on the crystal's structure and ground state.", "The ground state's two gaps alone don't show whether spin–orbit coupling has inverted the bands.", "Without spin–orbit coupling, the gap in r²SCAN+rVV10 of a compound of Pb, Bi or Po can be far wider than the real one, as it is in PbTe and Bi₂Te₃.", "With spin–orbit coupling a gap in r²SCAN+rVV10 is usually too narrow, unless the bands are inverted, so it needn't be nearer the real one than the gap without."], "caution": "Some of these results are doubtful; see the notes after them.", "values": {"r²SCAN_gap_without_the_coupling_eV": 1.02, "r²SCAN_gap_with_the_coupling_eV": 0.38, "valence_top_at": "Γ", "conduction_bottom_at": "Γ", "valence_spin_splitting_meV": 0, "valence_spin_splitting_coefficient_α_eV_Å": 0, "conduction_spin_splitting_meV": 0, "conduction_spin_splitting_coefficient_α_eV_Å": 0}, "measured": ["Measured on Bi2S3 (Pnma): band gap 1.3 eV (298 K).", "Measured on Bi2S3 (Pnma): band gap 1.28 eV.", "Measured on Bi2S3 (orthorhombic, Pnma): band gap 1.3 eV."], "structure": {"cell": {"a": 4.017, "c": 28.092}, "sites": [["Bi", "6c", 0, 0, 0.3997], ["S", "3a", 0, 0, 0], ["S", "6c", 0, 0, 0.216]], "relaxed_in": "r²SCAN+rVV10", "starting_structure": "a guess, made by putting other elements into another crystal's structure, and relaxing or resizing it with learned potentials"}, "ground_state": {"method": "r²SCAN+rVV10", "program": "dft", "energy_above_hull_meV_per_atom": 33, "magnetic_order": "none"}, "notes_on_the_results": {"notes": ["In so narrow a gap the coupling may have inverted the bands, which this calculation doesn't check.", "Without the coupling, neither edge is a threefold level that lies clear of the other bands, so no split-off energy is given.", "The remaining notes are on the crystal's structure and ground state.", "The crystal lies 33 meV per atom above another structure of this formula, a measured one (COD 9003474) in space group Pnma."]}, "run_times": {"this_property": ["r²SCAN single point, 2 runs (5 atoms): 3 s (100 k-points) and 5 s (392 k-points) on 4 vCPUs (AMD EPYC).", "r²SCAN single point with band energies, 2 runs (5 atoms, 100 k-points): 4 s (bands at 4 k-points) and 6 s (bands at 50 k-points) on 4 vCPUs (AMD EPYC).", "r²SCAN+SOC single point with band energies (5 atoms, 100 k-points, with a search for the band edges over many further k-points): 6 s on 16 vCPUs (AMD EPYC).", "Together these used 2.8 vCPU-minutes."]}}